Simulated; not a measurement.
{"formula": "Y2Co", "space_group": "C2/m", "property": "plasma frequency and Fermi velocity", "method": {"name": "r²SCAN", "program": "The DFT code and BoltzTraP2 26.3.1", "known_error": "In our tests on 28 metals, its plasma frequencies missed the measured ones by 13% in the median and were mostly too high, most of all in the magnets Fe and FeSn, at 1.7 and 2.6 times the measured."}, "notes": ["BoltzTraP2 interpolated the bands from 1428 irreducible k-points. The sums over the Fermi surface are at 300 K, without spin–orbit coupling. The plasma frequency is Drude's, unscreened. All electrons are taken to have one mean free path λ, which isn't calculated. Correlations that make electrons heavier are left out.", "These are the figures of the magnetic order that is given, and can change much with that order.", "The remaining notes are on the crystal's structure and ground state.", "r²SCAN puts the magnetic metals Cr, Fe and Co too low in energy beside many of their compounds, so one that has been made can seem unstable, most of all where that element is among its competing phases.", "r²SCAN can give a metal moments that are too large, or that the real one lacks, and can choose the wrong order."], "caution": "The crystal's structure or ground state is in some doubt; see the notes after the results.", "values": {"plasma_frequency_eV": 1.96, "rms_fermi_velocity_1e5_m_per_s": 2.29, "resistivity_times_mean_free_path_1e-16_ohm_m2": 31.5, "lowest_plasma_frequency_eV": 1.72, "highest_plasma_frequency_eV": 2.38, "resistivity_times_mean_free_path_along_best_axis_1e-16_ohm_m2": 23.7, "resistivity_times_mean_free_path_along_worst_axis_1e-16_ohm_m2": 40.6}, "structure": {"cell": {"a": 13.696, "b": 3.534, "c": 6.722, "beta": 110.27}, "sites": [["Y", "4i", 0.0228, 0, 0.256], ["Y", "4i", 0.2783, 0, 0.2452], ["Co", "4i", 0.3879, 0, 0.9566]], "relaxed_in": "r²SCAN", "starting_structure": "a calculated one from the Alexandria database"}, "ground_state": {"method": "r²SCAN", "program": "dft", "energy_above_hull_meV_per_atom": 72, "magnetic_order": "antiferromagnetic", "kind_of_order_is_decided_in_this_method": false}, "notes_on_the_results": {"notes": ["The plasma frequency is 2.38 eV at 25° from the normal to the ab plane and 1.72 across that direction, with a root mean square of 1.96. On their own k-mesh, these sums have 0.71 states per eV and atom at the Fermi level.", "The resistivity times λ is 23.7 × 10⁻¹⁶ Ω m² at 21° from the normal to the ab plane, 35.2 along b and 40.6 along [10−1], with a harmonic mean of 31.5.", "The remaining notes are on the crystal's structure and ground state.", "Another structure of this formula, one from Alexandria in space group C2/m too but with its atoms arranged differently, lies 47 meV per atom below the crystal.", "The magnetic order is undecided, since the lowest states are too close to rank with confidence.", "Against the structure on which the magnetic orders were first compared, the lowest one's relaxation strains the crystal by up to 1.7%."]}, "run_times": {"this_property": ["r²SCAN single point with band energies, 9 runs (12 atoms, 384 k-points, spin-polarised): from 54 s (bands at 76 k-points) to 2.1 min (bands at 320 k-points) on 16 vCPUs (Intel Xeon), summing to 15 min.", "BoltzTraP2, band interpolation and Boltzmann transport, 4 runs (12 atoms): from 3 s (16 bands, 76 irreducible k-points) to 11 s (18 bands, 1,428 irreducible k-points) on 4 vCPUs (AMD EPYC), summing to 22 s.", "Together these used 3.9 vCPU-hours."]}}